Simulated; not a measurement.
{"case": "Sb in place of Si at the interface of SiO₂ on Si(001), abrupt model", "method": "The results below are calculated by density functional theory, and not measured. Each follows the name of its functional. The learned potential PET-MAD relaxed 281 starting structures. From its lowest, undistorted sites and displacements of the best, r²SCAN in our DFT code (PAW, 500 eV, Gaussian smearing of 0.1 eV) relaxed 28 to 0.02 eV/Å on a shifted 3×3 k-mesh, and gave the listed sites' values on 6×6. The slab has a dipole correction. Its two ends are held, at the distance that PET-MAD's relaxation or else the clean cell gave, unless r²SCAN's stress across it was over 0.3 GPa and so reset that. HSE06, also in our DFT code, ran on the whole cell at r²SCAN's structures. Its value is its difference from r²SCAN on 3×3, added to r²SCAN's. Taking that on 2×2 instead moves the energies and shifts that are given by up to 0.01 eV. For the lower density, only each region's lowest site, and any undistorted rival of a distorted one, were relaxed again by r²SCAN in a wider cell, with spin where they had it and values on 3×3. The meshes leave a change of under about 0.03 eV between the densities unresolved. A site has spin only where a moment is given, but HSE06 also allows it on the others that have no wide gap. Nothing has spin–orbit coupling.", "check_against_measurements": "This method failed its check against measurements: at Si/SiO₂, r²SCAN missed six segregation energies from silicon's interior by 0.46 eV (root mean square), binding all five donors and acceptors 0.4 to 0.5 eV too weakly, and HSE06 did no better. Four energies that involve the oxide's interior put the dopant 2.5 to 4.6 eV too high there, and five potential steps missed measured changes in the band offset, mostly at unknown densities of dopant, by 1.06 eV, against 0.64 eV for guessing no change. No measurement tested the offsets themselves, which site is lowest, or any interface but SiO₂ on Si and on SiC.", "numerical_checks": "In 13 cases at insulators, r²SCAN single points in VASP came within 0.06 eV of our DFT code's for one segregation energy each and any shift, and a finer k-mesh moved those by up to 0.03 eV. A longer search found one lower site for that energy, of N by 0.18 eV, and a form of Se in Si that only a dense sheet can take.", "limits": "This is one ordered interface at 0 K, with one dopant atom in each cell. It has no steps, dislocations, vacancies, clusters or second phases, which can dominate a real sample, and nothing tests whether so much of the dopant would dissolve.", "interface": "Calculated figures here are r²SCAN's, unless another method is named. The slab has 29 Å of Si(001), at r²SCAN's lattice constant (a = 5.444 Å), under 15 Å of SiO₂. The oxide is one small network of SiO₄ tetrahedra, of about 2.2 g/cm³ on average, which stands in for the glass but repeats with the cell. The middle of its widest cage is about 2.9 Å from the nearest atom. No bond dangles, and hydrogen closes both outer faces. The cell has four Si atoms that bond both to O and to the semiconductor, with which they are counted. They lie in one plane, and each has two O neighbours. Two O atoms each bridge two of them. It is from 288 networks that were annealed by switching bonds under a model of springs. Of the denser ones with this bonding, the learned potential PET-MAD picked and annealed four of low energy, and r²SCAN's energies chose among those. A real interface has many local structures, and this is only one. It was relaxed in r²SCAN with its top free, and its outer atoms at both ends are held from then on. Two dozen coolings of 3 ps with PET-MAD, which began at 700 to 1900 K, reached no lower structure (by more than 0.015 eV, once r²SCAN had relaxed the nearest).", "definitions": "The segregation energy is that of the cell with Sb on the lowest site found at the interface, less that with it on the lowest found in one side's interior, both in place of Si. It is negative where the dopant prefers the interface, which reaches from about 3.9 Å under the boundary to 4.3 Å over it. The boundary is the height at which Si, below, meets SiO₂. The energies in sites count from that lowest site at the interface. Every cell is neutral and has one dopant, so in an interior too the dopants form a sheet. Its carriers can pass to the other side, 1 to 2 nm away, so that reference isn't a bulk crystal's at a set Fermi level. The shift, or potential step, is the rise that the dopant gives to the bands of SiO₂ against those of Si, from the electrostatic potential at each side's deep atoms. Sb was also tried in place of O or as an interstitial, with DFT only where the potential put that near the lowest. Sites that replace different atoms are compared at the chemical potentials that the crystals Si and SiO₂ set, which is the oxygen-poor limit, with silica or germania in the quartz form.", "warnings": ["Some of these results are doubtful; see the notes after them."], "dopant_density_in_1e14_per_cm2": 1.69, "segregation_energy_eV": {"from the interior of Si": {"r2SCAN": 0.13, "HSE06": 0.17}, "from the interior of SiO₂": {"r2SCAN": null, "HSE06": null}}, "potential_step_eV": {"r2SCAN": -0.56, "HSE06": -0.58}, "lowest_site_at_the_interface": {"relaxed_in": "r2SCAN", "place": "the third atomic layer of Si", "sort": "in place of Si", "height_over_the_boundary_A": -3.1, "neighbours": "4 Si at 2.57 to 2.60 Å", "replaces_atom": 11}, "partition_energy_eV": {"inside SiO₂ less inside Si": {"r2SCAN": null, "HSE06": null}}, "at_a_lower_density_in_r2SCAN": {"dopant_density_in_1e14_per_cm2": 0.84, "segregation_energy_eV": {"from the interior of Si": 0.07, "from the interior of SiO₂": null}, "potential_step_eV": -0.37, "neighbours_at_the_interface": "4 Si at 2.56 to 2.59 Å"}, "sites": [{"relaxed_in": "r2SCAN", "place": "the interior of Si", "sort": "in place of Si", "height_over_the_boundary_A": -12.7, "neighbours": "4 Si at 2.57 Å", "replaces_atom": 40, "counts_as_the_interface": false, "energy_eV": {"r2SCAN": -0.13, "HSE06": -0.17}}, {"relaxed_in": "r2SCAN", "place": "the sixth atomic layer of Si", "sort": "in place of Si", "height_over_the_boundary_A": -7.3, "neighbours": "4 Si at 2.57 to 2.58 Å", "replaces_atom": 21, "counts_as_the_interface": false, "energy_eV": {"r2SCAN": -0.08}, "raises_the_upper_ends_levels_against_the_lowers_by_eV": {"r2SCAN": -0.33}}, {"relaxed_in": "r2SCAN", "place": "the third atomic layer of Si", "sort": "in place of Si", "height_over_the_boundary_A": -3.1, "neighbours": "4 Si at 2.57 to 2.60 Å", "replaces_atom": 11, "counts_as_the_interface": true, "energy_eV": {"r2SCAN": 0.0, "HSE06": 0.0}, "potential_step_eV": {"r2SCAN": -0.56, "HSE06": -0.58}}, {"relaxed_in": "r2SCAN", "place": "the second atomic layer of Si", "sort": "in place of Si", "height_over_the_boundary_A": -1.8, "neighbours": "4 Si at 2.55 to 2.56 Å", "replaces_atom": 5, "counts_as_the_interface": true, "energy_eV": {"r2SCAN": 0.12}, "potential_step_eV": {"r2SCAN": -0.86}}, {"relaxed_in": "r2SCAN", "place": "the second atomic layer of Si", "sort": "in place of Si", "height_over_the_boundary_A": -1.8, "neighbours": "4 Si at 2.55 to 2.56 Å", "replaces_atom": 7, "counts_as_the_interface": true, "energy_eV": {"r2SCAN": 0.11}, "potential_step_eV": {"r2SCAN": -0.87}}, {"relaxed_in": "r2SCAN", "place": "the second atomic layer of Si", "sort": "in place of Si", "height_over_the_boundary_A": -1.8, "neighbours": "4 Si at 2.55 to 2.57 Å", "replaces_atom": 8, "counts_as_the_interface": true, "energy_eV": {"r2SCAN": 0.09, "HSE06": 0.1}, "potential_step_eV": {"r2SCAN": -0.93, "HSE06": -0.96}}, {"relaxed_in": "r2SCAN", "place": "the first atomic layer of Si", "sort": "in place of Si", "height_over_the_boundary_A": -0.5, "neighbours": "2 O at 1.99 to 2.03 Å and 2 Si at 2.56 to 2.61 Å", "replaces_atom": 2, "moment_muB": {"r2SCAN": 1.0}, "counts_as_the_interface": true, "energy_eV": {"r2SCAN": 2.25}, "potential_step_eV": {"r2SCAN": 0.38}}, {"relaxed_in": "r2SCAN", "place": "the interior of SiO₂", "sort": "in place of Si", "height_over_the_boundary_A": 8.7, "neighbours": "4 O at 1.91 to 2.04 Å", "replaces_atom": 107, "largest_move_of_another_atom_A": 0.8, "moment_muB": {"r2SCAN": 1.0}, "counts_as_the_interface": false, "energy_eV": {"r2SCAN": 4.99, "HSE06": 5.04}, "raises_the_upper_ends_levels_against_the_lowers_by_eV": {"r2SCAN": 0.35}}, {"relaxed_in": "r2SCAN", "place": "the interior of SiO₂", "sort": "in place of O", "height_over_the_boundary_A": 10.2, "neighbours": "2 Si at 2.50 to 2.53 Å", "replaces_atom": 135, "moved_off_that_site_A": 1.3, "largest_move_of_another_atom_A": 0.8, "moment_muB": {"r2SCAN": 1.0}, "counts_as_the_interface": false, "energy_eV": {"r2SCAN": 1.11}, "raises_the_upper_ends_levels_against_the_lowers_by_eV": {"r2SCAN": -0.17}}], "change_in_an_electrons_potential_energy": {"about": "In r²SCAN, with the dopant on that lowest site: the median over the other atoms in slices of 4 Å, against the deep atoms of Si.", "height_over_the_boundary_A": [-29, -26, -22, -18, -14, -10, -6, -1, 3, 7, 10, 14], "eV": [0.01, 0.01, 0.0, -0.01, -0.05, -0.14, -0.39, -0.57, -0.56, -0.56, -0.56, -0.56]}, "why_null": ["For r²SCAN's segregation energy from SiO₂, HSE06's segregation energy from SiO₂, r²SCAN's partition energy, HSE06's partition energy and the lower density's energy from SiO₂: such values for the interior of SiO₂ missed measurements by 2.5 eV or more, so the calculated energies in the oxide are given only in sites."], "structures": {"about": "Cartesian positions in Å, both relaxed in r²SCAN. The doped one has the lowest site at the interface, and began from PET-MAD's relaxed structure. Atoms count from 1.", "cell": [[7.6995, 0.0, 0.0], [0.0, 7.6995, 0.0], [0.0, 0.0, 59.0747]], "boundary_z": 36.48, "held_atoms": [81, 82, 83, 84, 85, 86, 87, 88, 89, 90, 91, 92, 93, 94, 95, 96, 103, 106, 109, 113, 117, 118, 119, 120, 122, 126, 132, 148, 150, 155], "clean": ["Si 3.843 2.349 35.931", "Si 3.910 5.507 36.017", "Si 7.666 1.525 35.892", "Si 0.000 6.081 36.007", "Si 5.747 1.912 34.605", "Si 5.798 5.778 34.652", "Si 1.916 1.953 34.639", "Si 1.952 5.795 34.719", "Si 5.817 3.858 33.279", "Si 5.726 7.686 33.264", "Si 1.970 0.003 33.310", "Si 1.887 3.890 33.304", "Si 3.845 3.860 31.965", "Si 3.836 7.684 31.887", "Si 0.009 0.011 31.967", "Si 0.009 3.881 31.897", "Si 3.846 1.942 30.580", "Si 3.842 5.756 30.556", "Si 0.011 1.927 30.582", "Si 0.001 5.809 30.562", "Si 5.778 1.935 29.223", "Si 5.774 5.785 29.205", "Si 1.927 1.933 29.210", "Si 1.921 5.780 29.196", "Si 5.781 3.855 27.851", "Si 5.770 0.014 27.851", "Si 1.930 0.010 27.845", "Si 1.918 3.853 27.842", "Si 3.852 3.856 26.491", "Si 3.852 0.011 26.482", "Si 7.698 0.009 26.491", "Si 7.697 3.853 26.480", "Si 3.851 1.935 25.123", "Si 3.852 5.781 25.127", "Si 7.698 1.928 25.121", "Si 7.698 5.783 25.127", "Si 5.774 1.931 23.760", "Si 5.775 5.781 23.764", "Si 1.925 1.932 23.763", "Si 1.925 5.781 23.766", "Si 5.775 3.856 22.401", "Si 5.774 0.005 22.401", "Si 1.926 0.005 22.403", "Si 1.924 3.857 22.403", "Si 3.849 3.856 21.041", "Si 3.849 0.005 21.039", "Si 0.000 0.005 21.041", "Si 0.000 3.856 21.040", "Si 3.850 1.930 19.680", "Si 3.849 5.779 19.678", "Si 0.000 1.930 19.680", "Si 0.000 5.780 19.679", "Si 5.775 1.929 18.319", "Si 5.775 5.779 18.318", "Si 1.925 1.929 18.318", "Si 1.925 5.779 18.317", "Si 5.775 3.854 16.957", "Si 5.775 0.004 16.957", "Si 1.925 0.004 16.957", "Si 1.925 3.854 16.956", "Si 3.850 3.853 15.596", "Si 3.850 0.003 15.595", "Si 0.000 0.003 15.596", "Si 0.000 3.853 15.595", "Si 3.850 1.928 14.234", "Si 3.850 5.777 14.235", "Si 0.000 1.928 14.234", "Si 0.000 5.778 14.234", "Si 5.775 1.927 12.873", "Si 5.775 5.777 12.874", "Si 1.925 1.927 12.873", "Si 1.925 5.777 12.874", "Si 5.775 3.852 11.513", "Si 5.775 0.002 11.513", "Si 1.925 0.002 11.513", "Si 1.925 3.852 11.513", "Si 3.850 3.850 10.153", "Si 3.850 0.000 10.153", "Si 7.700 0.000 10.153", "Si 7.700 3.850 10.153", "Si 3.850 1.925 8.796", "Si 3.850 5.775 8.796", "Si 0.000 1.925 8.796", "Si 0.000 5.775 8.796", "Si 5.775 1.925 7.435", "Si 5.775 5.775 7.435", "Si 1.925 1.925 7.435", "Si 1.925 5.775 7.435", "H 5.775 0.771 6.500", "H 5.775 3.079 6.500", "H 5.775 6.929 6.500", "H 5.775 4.621 6.500", "H 1.925 3.079 6.500", "H 1.925 0.771 6.500", "H 1.925 4.621 6.500", "H 1.925 6.929 6.500", "Si 2.503 0.457 43.244", "Si 2.191 3.413 42.902", "Si 4.037 0.150 38.207", "Si 5.508 4.362 40.157", "Si 4.369 4.125 49.252", "Si 5.080 4.545 43.106", "Si 2.013 3.015 51.055", "Si 2.470 4.147 39.978", "Si 6.377 7.444 40.085", "Si 1.561 7.623 50.669", "Si 7.018 1.248 45.543", "Si 1.193 6.640 45.684", "Si 6.255 0.644 50.595", "Si 7.571 4.039 44.654", "Si 5.582 0.017 43.004", "Si 5.006 1.425 47.889", "Si 6.701 3.592 51.201", "Si 0.070 3.739 38.158", "Si 3.050 6.673 48.126", "Si 1.749 7.223 40.291", "H 6.533 4.315 52.465", "H 2.274 3.100 52.499", "H 2.160 6.969 51.837", "H 5.153 7.504 51.079", "O 2.300 6.230 46.774", "O 3.147 3.852 50.273", "O 1.985 6.841 49.324", "O 1.953 0.068 41.785", "O 5.694 1.403 46.439", "O 6.261 2.039 51.434", "O 0.322 0.186 46.231", "O 2.261 3.235 41.296", "O 6.003 3.924 44.262", "O 5.458 6.111 43.092", "O 6.636 3.599 39.301", "O 7.649 7.562 50.820", "O 7.560 2.498 37.176", "O 2.856 0.152 39.306", "O 0.103 2.668 45.480", "O 6.081 0.992 49.020", "O 3.902 3.915 36.449", "O 7.693 7.671 36.447", "O 3.782 0.385 47.885", "O 0.258 7.572 39.765", "O 0.201 5.372 45.500", "O 6.602 0.662 44.080", "O 5.896 5.915 40.153", "O 3.508 4.247 43.390", "O 1.961 5.629 40.343", "O 6.090 0.429 41.524", "O 5.486 3.861 41.692", "O 0.554 3.650 50.724", "O 3.995 6.453 37.362", "O 2.066 1.465 50.578", "O 1.931 7.089 44.309", "O 3.784 1.404 37.243", "O 7.637 5.158 37.368", "O 4.124 5.525 48.493", "O 5.765 4.254 50.058", "O 0.829 4.162 43.343", "O 5.475 0.402 38.914", "O 4.458 2.914 48.187", "O 4.105 0.566 43.270", "O 1.557 3.595 38.774", "O 2.056 1.963 43.591", "O 4.027 4.136 39.540"], "doped": ["Si 3.899 2.368 35.929", "Si 3.964 5.478 36.027", "Si 7.625 1.519 35.899", "Si -0.043 6.062 36.004", "Si 5.752 1.905 34.546", "Si 5.795 5.780 34.591", "Si 1.890 2.124 34.743", "Si 1.938 5.620 34.817", "Si 5.827 3.855 33.225", "Si 5.745 7.685 33.210", "Sb 2.018 0.004 33.291", "Si 1.893 3.888 33.229", "Si 3.865 3.858 31.889", "Si 4.017 7.687 31.661", "Si -0.100 0.012 31.776", "Si 0.010 3.882 31.821", "Si 3.881 1.979 30.443", "Si 3.877 5.719 30.423", "Si 0.021 1.960 30.457", "Si 0.013 5.778 30.437", "Si 5.802 1.954 29.081", "Si 5.798 5.768 29.066", "Si 1.946 1.936 29.097", "Si 1.942 5.776 29.085", "Si 5.809 3.856 27.689", "Si 5.794 0.014 27.730", "Si 1.952 0.010 27.729", "Si 1.942 3.854 27.719", "Si 3.868 3.857 26.351", "Si 3.872 0.011 26.359", "Si 7.722 0.009 26.364", "Si 7.732 3.854 26.336", "Si 3.869 1.931 24.992", "Si 3.870 5.785 24.996", "Si 7.725 1.925 24.989", "Si 7.726 5.788 24.993", "Si 5.795 1.930 23.632", "Si 5.796 5.783 23.635", "Si 1.947 1.928 23.625", "Si 1.948 5.786 23.629", "Si 5.794 3.857 22.271", "Si 5.793 0.006 22.268", "Si 1.946 0.006 22.261", "Si 1.944 3.857 22.268", "Si 3.869 3.856 20.907", "Si 3.870 0.005 20.902", "Si 0.017 0.005 20.904", "Si 0.018 3.856 20.907", "Si 3.867 1.931 19.543", "Si 3.867 5.779 19.542", "Si 0.015 1.931 19.544", "Si 0.015 5.779 19.543", "Si 5.790 1.930 18.180", "Si 5.790 5.778 18.179", "Si 1.940 1.930 18.182", "Si 1.940 5.779 18.181", "Si 5.787 3.854 16.817", "Si 5.787 0.004 16.818", "Si 1.937 0.004 16.819", "Si 1.937 3.854 16.818", "Si 3.861 3.853 15.456", "Si 3.861 0.003 15.456", "Si 0.011 0.003 15.456", "Si 0.012 3.853 15.455", "Si 3.858 1.928 14.094", "Si 3.858 5.778 14.094", "Si 0.009 1.928 14.094", "Si 0.009 5.778 14.094", "Si 5.782 1.927 12.732", "Si 5.782 5.777 12.732", "Si 1.932 1.927 12.731", "Si 1.932 5.777 12.731", "Si 5.779 3.851 11.370", "Si 5.779 0.002 11.370", "Si 1.930 0.002 11.370", "Si 1.930 3.851 11.370", "Si 3.854 3.850 10.009", "Si 3.854 0.001 10.009", "Si 7.703 0.001 10.009", "Si 7.703 3.850 10.009", "Si 3.850 1.925 8.650", "Si 3.850 5.775 8.650", "Si 0.000 1.925 8.650", "Si 0.000 5.775 8.650", "Si 5.775 1.925 7.289", "Si 5.775 5.775 7.289", "Si 1.925 1.925 7.289", "Si 1.925 5.775 7.289", "H 5.775 0.771 6.355", "H 5.775 3.079 6.355", "H 5.775 6.929 6.355", "H 5.775 4.621 6.355", "H 1.925 3.079 6.355", "H 1.925 0.771 6.355", "H 1.925 4.621 6.355", "H 1.925 6.929 6.355", "Si 2.485 0.460 43.233", "Si 2.125 3.405 42.876", "Si 4.034 0.143 38.194", "Si 5.470 4.364 40.167", "Si 4.368 4.124 49.251", "Si 5.011 4.550 43.115", "Si 2.013 3.015 51.055", "Si 2.427 4.138 39.944", "Si 6.349 7.446 40.103", "Si 1.561 7.623 50.669", "Si 7.007 1.247 45.539", "Si 1.187 6.643 45.676", "Si 6.255 0.644 50.595", "Si 7.528 4.054 44.644", "Si 5.534 0.028 43.020", "Si 5.000 1.421 47.892", "Si 6.701 3.592 51.201", "Si 0.010 3.722 38.158", "Si 3.043 6.669 48.123", "Si 1.733 7.218 40.267", "H 6.533 4.315 52.465", "H 2.274 3.100 52.499", "H 2.160 6.969 51.837", "H 5.153 7.504 51.079", "O 2.291 6.229 46.769", "O 3.147 3.852 50.273", "O 1.981 6.838 49.324", "O 2.003 0.030 41.762", "O 5.686 1.392 46.441", "O 6.261 2.039 51.434", "O 0.330 0.199 46.222", "O 2.203 3.239 41.269", "O 5.954 3.958 44.274", "O 5.340 6.128 43.098", "O 6.612 3.594 39.337", "O 7.649 7.562 50.820", "O 7.455 2.466 37.201", "O 2.819 0.145 39.256", "O 0.066 2.680 45.463", "O 6.078 0.988 49.020", "O 4.066 3.904 36.508", "O 7.698 7.656 36.440", "O 3.775 0.382 47.888", "O 0.230 7.590 39.792", "O 0.186 5.381 45.490", "O 6.584 0.638 44.087", "O 5.867 5.916 40.158", "O 3.445 4.217 43.392", "O 1.911 5.621 40.287", "O 6.051 0.425 41.541", "O 5.434 3.872 41.705", "O 0.554 3.650 50.724", "O 4.031 6.443 37.356", "O 2.066 1.465 50.578", "O 1.926 7.082 44.297", "O 3.805 1.382 37.207", "O 7.547 5.141 37.367", "O 4.119 5.521 48.489", "O 5.765 4.254 50.058", "O 0.768 4.166 43.319", "O 5.451 0.411 38.935", "O 4.456 2.912 48.188", "O 4.083 0.641 43.306", "O 1.521 3.583 38.730", "O 1.963 1.948 43.546", "O 3.993 4.132 39.537"]}, "notes_on_the_results": {"warnings": ["In r²SCAN a site in the second atomic layer of Si is only 0.09 eV over the interface's lowest and gives a shift of −0.93 eV, so the shift hangs on which is taken.", "The doped cell has a partly filled band. So its step includes the band bending in Si by any carriers that balance the dopant's charge, and isn't a change in the band offset.", "In r²SCAN Sb lies lower inside Si than on any site that was found at the interface."]}, "run_times": ["r²SCAN relaxation in our DFT code, 38 runs (162 to 324 atoms): 82 to 1,343 s each on 16 vCPUs (AMD EPYC).", "search of the dopant's sites with the learned potential PET-MAD (162 atoms): 812 s on 16 vCPUs (AMD EPYC).", "r²SCAN single point in our DFT code, 25 runs (2 to 324 atoms): 4 to 447 s each on 16 vCPUs (AMD EPYC).", "r²SCAN single point in our DFT code, 4 runs (162 to 324 atoms): 248 to 567 s each on 32 vCPUs (AMD EPYC).", "HSE06 single point in our DFT code, 6 runs (162 atoms): 182 to 1,072 s each on 32 vCPUs (AMD EPYC).", "HSE06 single point in our DFT code, 4 runs (162 atoms): 93 to 290 s each on 16 vCPUs (AMD EPYC).", "run in our DFT code that needed a larger machine (162 atoms): 1,216 s on 16 vCPUs (AMD EPYC).", "r²SCAN relaxation in our DFT code (324 atoms): 830 s on 32 vCPUs (AMD EPYC).", "r²SCAN band edges of a bulk crystal in our DFT code, 2 runs (2 atoms): 4 to 5 s each on 16 vCPUs (AMD EPYC).", "HSE06 band edges of a bulk crystal in our DFT code (2 atoms): 6 s on 16 vCPUs (AMD EPYC)."]}